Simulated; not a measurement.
{"formula": "NiAs2O", "space_group": "C2/m", "property": "relaxed structure and formation energy", "method": {"name": "r²SCAN", "program": "dft", "known_error": "On magnetic metals in our tests, it missed measured formation enthalpies by 0.08 eV per atom and volumes by 2% on average. Its competing phases and elements may have used any of our builds. Put on one zero, their energies agreed within 0.13 meV per atom in nine of ten, but about one magnetic run in fifty ended in another state."}, "notes": ["The hull is built from a list of measured and predicted phases of these elements, in the same method. Most of those were relaxed by a learned potential and then loosely by DFT, which in a few left the potential's cell as it was.", "In our tests the cohesive energies of 22 transition metals missed by 0.4 eV per atom on average, and a compound carries its elements' errors in proportion.", "The states at the Fermi level are averaged over about 0.1 eV.", "A label such as As1 counts that element's sites, in the structure's order.", "Our list of phases has no other structure of this formula, so none was compared.", "r²SCAN can give a metal moments that are too large, or that the real one lacks, and can choose the wrong order."], "caution": "Some of these results are doubtful; see the notes after them.", "structure": {"cell": {"a": 11.373, "b": 3.632, "c": 7.225, "beta": 115.98}, "sites": [["Ni", "4i", 0.1757, 0, 0.0549], ["As", "4i", 0.0407, 0, 0.2283], ["As", "4i", 0.3971, 0, 0.5194], ["O", "4i", 0.2856, 0, 0.9145]], "relaxed_in": "r²SCAN", "before_relaxation": {"source": "a calculated one from the Open Quantum Materials Database", "space_group": "P4/nmm", "origin_choice": 2, "cell": {"a": 4.254, "c": 8.018}, "sites": [["Ni", "2c", 0.25, 0.25, 0.4911], ["As", "2a", 0.75, 0.25, 0], ["As", "2c", 0.25, 0.25, 0.1668], ["O", "2b", 0.75, 0.25, 0.5]]}}, "values": {"formation_energy_eV_per_atom": -0.381, "energy_above_hull_meV_per_atom": 333, "cohesive_energy_eV_per_atom": 3.69, "band_gap_eV": 0.0, "states_at_fermi_level_per_eV_per_atom": 0.24, "unenhanced_sommerfeld_coefficient_mJ_per_K2_per_mol_of_atoms": 0.56, "density_g_per_cm3": 5.56, "volume_Å3_per_atom": 16.77, "magnetic_order": "ferromagnetic", "kind_of_order_is_decided_in_this_method": false, "net_moment_μB_per_formula_unit": 0.99, "dimensions_of_bonding": 3, "is_polar": false, "nearest_neighbours_Å": {"Ni–O": 1.86, "Ni–As": 2.37, "As–As": 2.45}, "neighbours": {"Ni": "3 O (2 at 1.86 and 1 at 1.92 Å), 3 As (1 at 2.37, 1 at 2.41 and 1 at 3.19 Å) and 2 Ni at 2.82 Å", "As1": "2 Ni at 2.37 and 2.41 Å and 2 As at 2.45 Å", "As2": "3 As (2 at 2.45 and 1 at 2.48 Å) and 1 Ni at 3.19 Å", "O": "3 Ni (2 at 1.86 and 1 at 1.92 Å)"}, "lowest_mixture_of_other_formulas": [{"formula": "NiAs2", "space_group": "Pnnm", "share_of_atoms": 0.562, "formation_energy_eV_per_atom": -0.28, "structure_is_from": "the Materials Project"}, {"formula": "NiAs2O4", "space_group": "P4_2/mbc", "share_of_atoms": 0.438, "formation_energy_eV_per_atom": -1.272, "structure_is_from": "the Materials Project"}], "energy_above_that_mixture_meV_per_atom": 333}, "notes_on_the_results": {"notes": ["A learned potential took the first steps in at least one of the crystal's relaxations, and DFT finished the one that gave this structure. No distortion of lower symmetry was looked for, except any that an order of spins or orbitals brings, so the crystal may be unstable against one.", "The crystal's relaxation began in space group P4/nmm with 8 atoms in the primitive cell, and didn't keep that symmetry.", "Through its 3 As and 3 O, Ni shares edges with 3 Ni, and corners with 2 Ni (Ni–O–Ni 155°).", "The formation energy is relative to ferromagnetic fcc Ni, black As (not its usual form) and O₂ molecules.", "The magnetic order is undecided, since the lowest states are too close to rank with confidence.", "It has no gap, as the valence and conduction bands overlap, by at least 0.68 eV."]}, "run_times": {"relaxation_and_ground_state": ["The learned potential PET-OMat, first guess at the structure, which DFT may not use (8 atoms): 11 s on 4 vCPUs (AMD EPYC).", "r²SCAN single point, 16 runs: from 8 s (8 atoms, 300 k-points, light settings) to 43 s (16 atoms, 128 k-points, spin-polarised, light settings) on 4 vCPUs, summing to 5.7 min.", "r²SCAN single point, 19 runs (spin-polarised): from 9 s (16 atoms, 196 k-points, light settings) to 26 s (32 atoms, 96 k-points, light settings) on 16 vCPUs (AMD EPYC), summing to 4.7 min.", "r²SCAN relaxation, 17 runs (spin-polarised): from 15 s (8 atoms, 294 k-points, 8 steps) to 2.4 min (16 atoms, 160 k-points, 24 steps) on 16 vCPUs (AMD EPYC), summing to 13 min.", "r²SCAN single point, 35 runs (spin-polarised): from 40 s (16 atoms, 128 k-points, light settings) to 5.5 min (32 atoms, 80 k-points, light settings) on 4 vCPUs (Intel Xeon), summing to 64 min.", "r²SCAN single point, 7 runs (32 atoms, spin-polarised): from 1.8 min (192 k-points) to 13 min (480 k-points) on 16 vCPUs (Intel Xeon), summing to 40 min.", "r²SCAN relaxation, 11 runs (spin-polarised): from 75 s (32 atoms, 90 k-points, 2 steps) to 14 min (32 atoms, 90 k-points, 12 steps) on 16 vCPUs (Intel Xeon), summing to 95 min.", "r²SCAN relaxation (8 atoms, 336 k-points, spin-polarised, 7 steps): 2.5 min on 4 vCPUs (Intel Xeon).", "r²SCAN single point, 2 runs (spin-polarised): 16 min (32 atoms, 80 k-points, light settings) and 61 min (16 atoms, 384 k-points) on 4 vCPUs (Intel Xeon).", "r²SCAN single point with band energies (8 atoms, 768 k-points, bands at 826 k-points, spin-polarised): 77 s on 16 vCPUs (Intel Xeon).", "r²SCAN single point with band energies, 4 runs (8 atoms, 768 k-points, spin-polarised): from 2.4 min (bands at 30 k-points) to 3.1 min (bands at 15 k-points) on 4 vCPUs (Intel Xeon), summing to 11 min.", "Together these used 52 vCPU-hours."]}}